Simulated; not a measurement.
{"formula": "Sc2Te", "space_group": "Pnma", "property": "dilute substitutional solute", "of": {"solute": "Si"}, "method": {"name": "r²SCAN supercell, relaxed in a fixed cell and corrected for its strain", "program": "dft", "known_error": "In pure non-magnetic metals, plain r²SCAN missed 22 measured heats of solution by 0.13 eV on average and up to 0.5, 32 changes of volume by 0.6 Å³ and up to 3.8, with transition metals' the worst, and 18 bindings with a vacancy by 0.07 eV and up to 0.2, and all three heats at saturation were 0.3 to 0.7 eV too high; no compound was checked."}, "notes": ["One atom of Si took the place of one of Te or Sc in a supercell of 108 atoms that repeats every 10.7 Å, and the atoms were relaxed in the fixed cell. Each of nine unlike sites was calculated.", "An element's sites are numbered in the order in which the structure lists them.", "The values leave out spin–orbit coupling."], "structure": {"cell": {"a": 20.206, "b": 3.945, "c": 10.707}, "sites": [["Sc", "4c", 0.0091, 0.25, 0.1058], ["Sc", "4c", 0.1072, 0.25, 0.8401], ["Sc", "4c", 0.1642, 0.25, 0.5334], ["Sc", "4c", 0.2716, 0.25, 0.2535], ["Sc", "4c", 0.3633, 0.25, 0.5685], ["Sc", "4c", 0.4683, 0.25, 0.8795], ["Te", "4c", 0.1254, 0.25, 0.2764], ["Te", "4c", 0.2351, 0.25, 0.9685], ["Te", "4c", 0.4248, 0.25, 0.1435]], "relaxed_in": "r²SCAN", "starting_structure": "a calculated one from the Materials Project"}, "values": {"replaces": "Te", "site": ["Te", "4c", 0.4248, 0.25, 0.1435], "heat_of_solution_from_its_element_eV": -2.26, "chemical_potential_of_the_replaced_atom_for_that_heat_from_its_element_eV": -2.72, "heat_of_solution_at_saturation_eV": 0.0, "change_of_volume_Å3_per_solute_atom": -7.3}, "ground_state": {"method": "r²SCAN", "program": "dft", "energy_above_hull_meV_per_atom": 0, "magnetic_order": "none"}, "notes_on_the_results": {"notes": ["Its heat of solution on Te3 is −2.26 eV, counted from Si (space group Fd-3m), so dissolving it gives off heat. That is for the growth of the host that favours the solute most, with a chemical potential, counted from the element at 0 K, of −2.72 eV for Te, in equilibrium with solid Sc₈Te₃ from the Materials Project. The heat would be −1.69 eV on Te2, −1.53 eV on Te1, −0.41 eV on Sc1, 0.55 eV on Sc2, 0.72 eV on Sc5, 1.38 eV on Sc3, 1.42 eV on Sc4 and 2.11 eV on Sc6, in the growth that favours each. So those differences needn't be site preferences. The Si prefers the site of Te3 to that of Sc1 by 1.92 eV where the host is grown poorest in Te, and the site of Te3 to that of Sc1 by 1.69 eV where it is poorest in Sc. At saturation the heat on Te3 is 0.00 eV, with chemical potentials, counted from the elements at 0 K, of −2.14 eV for Si and −2.59 eV for Te, in equilibrium with solid Sc₈SiTe₃ (structure by analogy). That heat depends on how stable solid Sc₈SiTe₃ really is, for which only a predicted structure was used. With little or no cost even then, it may dissolve far beyond the dilute limit, or form a compound that isn't listed.", "With the Si on Te3, relaxing moves the nearest atoms: 9 Sc by 0.04 to 0.17 Å inwards. The Si ends 0.04 Å off the site, and as nearest neighbours has 9 Sc at 2.76 to 3.24 Å. By the cell's stress and the host's bulk modulus, each atom of Si would shrink the crystal by 7.3 Å³, or 31% of a mean atom's volume. The Si itself has next to no moment. The cell has a net moment of 0.84 μB. The host's largest moments, up to 0.14 μB, are on 1 Sc at 3.0 Å from the solute's site. The heat is that of this magnetic state, though a real metal may screen such moments, and the functional may overstate them.", "On Te2 the Si would change the volume by −6.1 Å³, and has 8 Sc at 2.75 to 3.04 Å. On Te1 it would change the volume by −6.9 Å³, and has 7 Sc at 2.71 to 2.83 Å. On Sc1 it would change the volume by −5.4 Å³, ends 0.84 Å off the site, and has 8 Sc at 2.67 to 3.06 Å. On Sc2 it would change the volume by −2.3 Å³, ends 0.66 Å off the site, and has 7 Sc at 2.78 to 3.26 Å and 1 Te at 3.03 Å.", "No site between the atoms was calculated. Each cell was relaxed again after the Si had been pushed 0.3 Å off its place, so that no symmetry could hold it. That gained no more than 0.02 eV. A lower form may still have been missed. Zero-point motion and the entropy of vibrations are left out."]}, "run_times": {"this_property": ["Choice of a supercell: 2 s on 16 vCPUs (AMD EPYC).", "r²SCAN single point (36 atoms, 216 k-points): 6.0 min on 4 vCPUs (Intel Xeon Platinum 8124M).", "r²SCAN single point, 20 runs: from 59 s (36 atoms, 216 k-points) to 31 min (108 atoms, 72 k-points, spin-polarised) on 16 vCPUs (AMD EPYC), summing to 3.6 h.", "r²SCAN relaxation in a fixed cell, 31 runs (108 atoms, 8 k-points): from 87 s (4 steps) to 27 min (spin-polarised, 9 steps) on 16 vCPUs (AMD EPYC), summing to 2.6 h.", "Together these used 99 vCPU-hours.", "Its runs, timed or not, include those on the perfect crystal, but not any shared ones behind its elements' energies and its competing phases."]}}